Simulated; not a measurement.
{"formula": "NaYF4", "space_group": "P4/mmm", "property": "Bader charges", "method": {"name": "r²SCAN, with Bader's analysis of the density", "program": "our DFT code", "known_error": "In our tests on over 100 crystals, our DFT code's and VASP's mean charges of an element differed by 0.01 e in the median, and by about 0.3 e at most, in perchlorates, where our DFT code's match a calculation with all the electrons."}, "notes": ["A Bader charge is not an oxidation state: in a salt it's usually smaller, and in an alloy it also counts how the atoms share the space.", "Our own script averages the atoms' charges, and gives any maximum of the density on a bond between two like atoms of a non-metal or metalloid to those atoms.", "The remaining notes are on the crystal's structure and ground state.", "The gap of a halide in r²SCAN is typically 25 to 35% too narrow, by our tests."], "structure": {"cell": {"a": 3.789, "c": 5.451}, "sites": [["Na", "1a", 0, 0, 0], ["Y", "1d", 0.5, 0.5, 0.5], ["F", "4i", 0, 0.5, 0.2675]], "relaxed_in": "r²SCAN", "starting_structure": "a calculated one from the Alexandria database"}, "values": {"mean_charges_e": {"Na": 0.91, "Y": 2.41, "F": -0.83}, "mean_basin_volumes_Å3": {"Na": 8.0, "Y": 11.9, "F": 14.5}}, "ground_state": {"method": "r²SCAN", "program": "our DFT code", "energy_above_hull_meV_per_atom": 19, "magnetic_order": "none"}, "notes_on_the_results": {"notes": ["The remaining notes are on the crystal's structure and ground state.", "The crystal lies 19 meV per atom above another structure of this formula, one from the Materials Project in space group P1."]}, "run_times": {"this_property": ["Our DFT code, r²SCAN single point with Bader charges (6 atoms, 490 k-points): 9 s on 4 vCPUs (Intel Xeon)."]}}